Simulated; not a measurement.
{"material": "C2/m NbTe₂(20-1) on Pm-3m YbIn(100)", "family": "joints between two conductors", "design": {"substrate": "YbIn", "film": "NbTe2", "fit": 1}, "method": "One abrupt interface between two stoichiometric slabs in vacuum, at 0 K, with the film strained to the substrate. Indices are on the axes of each space group's standard setting. Each crystal was relaxed beforehand in r²SCAN+rVV10 in VASP. The learned potential PET-MAD ranked its faces and endings, and with D3 chose the arrangement, and but for magnetic metals and some other magnets set the film's thinning and inner displacements and each slab's far face, which DFT holds as they are. r²SCAN+rVV10 in our DFT code (PAW, 480 eV, dipole correction) relaxed up to 6 Å on each side of the interface, and the same atoms of each slab alone, for up to three pairs of endings. The values are those of the pair with the highest work of separation less the cost of its two cuts, which is the potential's less what the bare slabs gain in DFT.", "check_against_measurements": {"summary": "The works were compared with published values for 30 pairs. The 6 pairs of solid elements, whose values rest on estimated surface energies, were 0.27 J/m² off (root mean square), but the 24 of a metal on a carbide, nitride or boride, mostly measured as liquid drops and then raised by 28% (the median by which the solid metals' calculated surface energies exceed their liquids' measured surface tensions), were 1.3 J/m² too high on average, and their differences hardly beat predicting none (1.15 against 1.26 J/m²). The work functions of 41 faces, nearly all of elements, were 0.31 eV off, and 0.11 eV too low on average. Works between other compounds, and the distance, are unchecked. About a fifth of the library was added after this comparison: most of its magnets, ordered alloys and semimetals, every crystal of over 24 atoms, and those with Pr, Nd or a noble gas.", "properties": {"work of separation": {"bar": "missed, with an error in a change of 1.18 J/m², against a bar of 0.45 and 1.44 for predicting no change", "least_change_taken_as_resolved": "1.45 J/m²"}, "contact potential": {"bar": "missed, with an error in a change of 0.41 eV, against a bar of 0.30 and 0.82 for predicting no change", "least_change_taken_as_resolved": "0.45 eV"}}}, "warnings": ["Nothing tests how far the two crystals would react in time, or whether this interface could be grown. Other faces, endings or oxygen contents can give very different values."], "substrate": {"formula": "YbIn", "space_group": "Pm-3m", "lattice_lengths_A": [3.741, 3.741, 3.741], "face": "(100)", "cells_in_the_ending": 1, "outer_planes_before_relaxing": "Yb, In at 1.9 Å", "on_the_relaxed_bare_face": "each element's outermost atom lies at a depth of 0.0 Å for Yb and 1.8 Å for In", "bare_work_function_eV": 2.91}, "film": {"formula": "NbTe2", "space_group": "C2/m", "lattice_lengths_A": [14.805, 3.678, 9.427], "face": "(20-1)", "cells_in_the_ending": 1, "outer_planes_before_relaxing": "Te₂, Te at 0.6 Å, Nb₃ at 2.0 Å", "on_the_relaxed_bare_face": "each element's outermost atom lies at a depth of 0.0 Å for Te and 1.9 Å for Nb", "note": "The lattice lengths are the unstrained crystal's, and the bare levels the strained film's.", "bare_work_function_eV": 5.09}, "fit": "2 cells of NbTe₂(20-1) on 5 of YbIn(100), with [010] along [010], in 70.0 Å² and 76 atoms; the film is strained by +1.7% and −3.9% in the plane and +0.9% along its normal", "values": {"work_of_separation_J_per_m2": 1.77, "shortest_distance_across_A": 2.95, "contact_potential_eV": 2.18}, "standard_errors": {}, "definitions": {"work_of_separation_J_per_m2": "The energy to part the interface into two relaxed slabs, with the film still strained.", "shortest_distance_across_A": "The shortest distance between an atom of the substrate and one of the film.", "contact_potential_eV": "The film's work function less the substrate's, on the bare faces that join."}, "search": ["the learned potential PET-MAD, with D3's dispersion, relaxed 32 placings of 2 pairs of endings, and has a work of separation of 1.75 J/m² for this one", "YbIn ends, before relaxing and in one cell of its face, in Yb, In at 1.9 Å", "NbTe₂ ends, before relaxing and in one cell of its face, in Te₂, Te at 0.6 Å, Nb₃ at 2.0 Å", "the potential has no spin, and was given Ca in place of Yb"], "other_endings": ["in the same DFT with YbIn ending in In, Yb at 1.9 Å, which ranks 0.90 J/m² behind: contact potential +0.99 eV and work of separation 0.76 J/m², with a bare work function of 4.10 eV for YbIn and Te–In nearest across (its joined cell's furthest atom, of In, moved 0.94 Å)"], "bonding": "shortest distance across 2.95 Å (Te–Yb, the film's atom first); contacts within 1.17 times their covalent radii and 0.7 Å of both atoms' shortest: Te–Yb 21.4 per nm² at 2.95–3.59 Å", "structure": {"cell_A": [[3.741, 0.0, 0.0], [0.0, 18.705, 0.0], [0.0, 0.0, 40.32]], "symbols": "In Yb In Yb In Yb In Yb In Yb In Yb In Yb In Yb In Yb In Yb In Yb In Yb In Yb In Yb In Yb In Yb In Yb In Yb In Yb In Yb Te Te Te Nb Nb Nb Te Te Te Te Te Te Nb Nb Nb Te Te Te Te Te Te Nb Nb Nb Te Te Te Te Te Te Nb Nb Nb Te Te Te", "substrate_atoms": 40, "positions_from_the_learned_potential_A": [[1.87, 1.87, 6.82], [0.0, 18.7, 8.7], [1.87, 1.87, 10.6], [0.0, 0.0, 12.59], [1.87, 1.87, 14.46], [3.74, 18.7, 16.44], [1.86, 1.59, 18.63], [0.04, 0.08, 21.02], [1.87, 5.61, 6.82], [0.0, 3.74, 8.7], [1.87, 5.61, 10.6], [0.0, 3.74, 12.59], [1.87, 5.61, 14.46], [0.0, 3.65, 16.47], [1.86, 5.76, 18.17], [3.67, 3.87, 20.03], [1.87, 9.35, 6.82], [0.0, 7.48, 8.7], [1.87, 9.35, 10.6], [0.0, 7.48, 12.59], [1.87, 9.35, 14.46], [3.74, 7.55, 16.35], [1.89, 9.37, 18.41], [0.04, 7.52, 20.36], [1.87, 13.09, 6.82], [0.0, 11.22, 8.7], [1.87, 13.09, 10.6], [0.0, 11.22, 12.59], [1.87, 13.09, 14.46], [0.01, 11.16, 16.36], [1.88, 12.91, 18.23], [0.03, 11.17, 20.43], [1.87, 16.83, 6.82], [0.0, 14.96, 8.7], [1.87, 16.83, 10.6], [0.0, 14.96, 12.59], [1.87, 16.83, 14.46], [0.0, 15.04, 16.51], [1.87, 17.11, 18.67], [3.73, 14.8, 20.12], [1.94, 14.36, 33.5], [0.07, 17.36, 33.45], [1.95, 1.85, 32.99], [0.07, 13.76, 31.58], [1.94, 16.42, 31.51], [0.07, 0.39, 31.42], [0.07, 2.93, 30.05], [0.07, 15.52, 29.58], [1.94, 18.47, 29.51], [1.94, 2.28, 26.9], [1.93, 14.18, 26.68], [0.07, 17.63, 26.44], [0.07, 1.5, 25.07], [1.94, 4.13, 24.64], [1.94, 16.13, 24.91], [1.94, 18.66, 23.6], [0.08, 2.93, 22.85], [0.07, 15.82, 22.94], [0.07, 5.0, 33.5], [1.95, 8.01, 33.45], [0.08, 11.21, 32.99], [1.94, 4.4, 31.58], [0.07, 7.07, 31.51], [1.94, 9.74, 31.42], [1.94, 12.28, 30.05], [1.94, 6.16, 29.58], [0.07, 9.12, 29.51], [0.07, 11.27, 26.4], [0.07, 5.21, 26.49], [1.94, 8.26, 25.84], [1.94, 10.86, 24.44], [0.06, 13.49, 24.6], [0.07, 6.74, 24.33], [0.07, 9.31, 22.93], [1.93, 12.78, 22.48], [1.94, 5.97, 22.4]], "relaxed_positions_A": [[1.87, 1.87, 6.82], [0.0, 18.7, 8.7], [1.87, 1.87, 10.6], [0.0, 0.0, 12.59], [1.87, 1.87, 14.46], [3.74, 18.68, 16.44], [1.87, 1.66, 18.59], [0.04, 0.09, 20.91], [1.87, 5.61, 6.82], [0.0, 3.74, 8.7], [1.87, 5.61, 10.6], [0.0, 3.74, 12.59], [1.87, 5.61, 14.46], [0.0, 3.65, 16.44], [1.87, 5.73, 18.15], [3.72, 3.89, 19.96], [1.87, 9.35, 6.82], [0.0, 7.48, 8.7], [1.87, 9.35, 10.6], [0.0, 7.48, 12.59], [1.87, 9.35, 14.46], [3.74, 7.55, 16.34], [1.89, 9.38, 18.4], [0.04, 7.52, 20.29], [1.87, 13.09, 6.82], [0.0, 11.22, 8.7], [1.87, 13.09, 10.6], [0.0, 11.22, 12.59], [1.87, 13.09, 14.46], [0.01, 11.17, 16.33], [1.88, 12.92, 18.21], [0.02, 11.14, 20.4], [1.87, 16.83, 6.82], [0.0, 14.96, 8.7], [1.87, 16.83, 10.6], [0.0, 14.96, 12.59], [1.87, 16.83, 14.46], [0.0, 15.04, 16.49], [1.88, 17.01, 18.64], [3.75, 14.73, 20.08], [1.93, 14.29, 33.37], [0.06, 17.29, 33.32], [1.93, 1.78, 32.87], [0.06, 13.68, 31.45], [1.93, 16.35, 31.38], [0.06, 0.31, 31.29], [0.06, 2.86, 29.92], [0.06, 15.44, 29.45], [1.93, 18.4, 29.38], [1.93, 2.28, 26.81], [1.92, 14.19, 26.57], [0.05, 17.63, 26.34], [0.05, 1.52, 24.98], [1.93, 4.19, 24.56], [1.92, 16.14, 24.79], [1.92, 18.69, 23.48], [0.06, 2.98, 22.78], [0.05, 15.88, 22.81], [0.06, 4.93, 33.37], [1.93, 7.94, 33.32], [0.06, 11.14, 32.87], [1.93, 4.33, 31.45], [0.06, 7.0, 31.38], [1.93, 9.67, 31.29], [1.93, 12.21, 29.92], [1.93, 6.09, 29.45], [0.06, 9.05, 29.38], [0.06, 11.31, 26.28], [0.06, 5.23, 26.42], [1.93, 8.3, 25.73], [1.93, 10.9, 24.33], [0.05, 13.54, 24.47], [0.06, 6.75, 24.26], [0.06, 9.32, 22.84], [1.92, 12.86, 22.31], [1.93, 5.99, 22.26]], "largest_force_eV_per_A": 0.027}, "run_times": ["structure search with the learned potential PET-MAD and D3 (76 atoms): 129 s on 16 vCPUs (AMD EPYC).", "r²SCAN+rVV10 relaxation of a slab in our DFT code, 4 runs (40 to 76 atoms): 311 to 2,174 s each on 16 vCPUs (AMD EPYC, Intel Xeon).", "r²SCAN+rVV10 single point of a slab in our DFT code, 4 runs (40 to 76 atoms): 280 to 1,437 s each on 16 vCPUs (AMD EPYC).", "r²SCAN+rVV10 relaxation of a slab in our DFT code (36 atoms): 38 s on 16 vCPUs (AMD EPYC).", "r²SCAN+rVV10 single point of a slab in our DFT code (36 atoms): 25 s on 16 vCPUs (AMD EPYC)."]}